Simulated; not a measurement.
{"formula": "NaMnInF6", "space_group": "P4_2nm", "property": "a calculation that gave no result", "of": {"calculation": "magnetocrystalline anisotropy", "settings": {"functional": "r2SCAN", "self-consistent": false}}, "method": {"name": "magnetocrystalline anisotropy, for the crystal as relaxed in r²SCAN+U (U = 1.7 eV on Mn)", "program": "dft"}, "notes": ["The remaining notes are on the crystal's structure and ground state.", "In our tests on five chlorides and bromides, the gap in r²SCAN with a U was up to 1.5 eV too narrow. We have tested no fluoride, whose gap may be several eV too narrow.", "r²SCAN+U can choose the wrong magnetic order, or give one to a crystal that really has none."], "caution": "The crystal's structure or ground state is in some doubt; see the notes after the results.", "structure": {"cell": {"a": 4.98, "c": 10.022}, "sites": [["Na", "2a", 0, 0, 0], ["Mn", "2a", 0, 0, 0.3319], ["In", "2a", 0, 0, 0.6665], ["F", "4c", 0.1844, 0.1844, 0.5029], ["F", "4c", 0.2009, 0.2009, 0.8194], ["F", "4c", 0.2045, 0.2045, 0.1758]], "relaxed_in": "r²SCAN+U (U = 1.7 eV on Mn)", "starting_structure": "a calculated one from the Alexandria database"}, "ground_state": {"method": "r²SCAN+U", "program": "dft", "energy_above_hull_meV_per_atom": 0, "magnetic_order": "antiferromagnetic", "kind_of_order_is_decided_in_this_method": false}, "notes_on_the_results": {"notes": ["The anisotropy is not settled, since the spins' response to spin–orbit coupling comes out unstable. An unstable response may be the method's fault, or the calculated collinear order may be no minimum.", "The remaining notes are on the crystal's structure and ground state.", "The magnetic order is undecided, since the lowest states are too close to rank with confidence.", "The gap depends on the order: in r²SCAN+U and on the same k-points, another state, with a net moment of 5.0 μB per formula unit, has a gap that is 0.23 eV narrower."]}, "run_times": {"this_calculation": ["r²SCAN single point with force-theorem magnetic anisotropy, stopped by an error, 3 runs (36 atoms, 45 k-points, spin-polarised): 1.8 to 10 min each on 16 vCPUs, summing to 20 min."]}}